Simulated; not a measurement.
{"series": "Loss of CO from M(CO)5(OH2) as a neutral molecule, in the gas", "what_changes": "the central atom, M", "about": "These values are gathered from the members' own records, and the series may have further members that aren't given here. A pair of members is compared in the methods that have both. The methods disagree on it if two put it in opposite orders, each by more than any stated margin, and it's otherwise too close to tell if one is within that margin. Signs are counted likewise. A percentage is null where the mean size is within the margin. Agreement between methods doesn't show that they're right.", "quantities": [{"quantity": "the reaction's enthalpy at 298 K, in kJ/mol", "methods_and_checks": ["Single points, in Gaussian bases, on PBE0-D3(BJ) structures, with shared vibrational and spin–orbit terms. CCSD(T) is in a triple-zeta basis, with MP2's correction to quadruple zeta. A member may never have been made. The check that follows covers only the members that are marked as within it. On 25 measured binding enthalpies of neutral ligands (mostly CO on transition metals, and amines and ethers on group 13), ωB97M-V is off by a mean of 13 kJ/mol (12%), and misses the marks that were set beforehand."], "members": [{"member": "Cr(CO)5(OH2)", "note": "It's within the check. In PBE0-D3(BJ), Cr(CO)5(OH2) keeps 1 stray imaginary mode, of up to 50i cm⁻¹, which pushing the atoms that way didn't remove. The DFT code warned of Cr(CO)4(OH2) in CCSD(T) (failed full ci check), so that method's value is less sure.", "ωB97M-V": 124.9, "PBE0-D3(BJ)": 145.7, "r²SCAN-D4": 152.4, "ωB97M(2)": 139.9, "CCSD(T)": 131.5}, {"member": "Mo(CO)5(OH2)", "note": "It's within the check.", "ωB97M-V": 131.4, "PBE0-D3(BJ)": 148.6, "r²SCAN-D4": 152.6, "ωB97M(2)": 141.3, "CCSD(T)": 133.3}, {"member": "W(CO)5(OH2)", "note": "It's within the check.", "ωB97M-V": 151.0, "PBE0-D3(BJ)": 171.1, "r²SCAN-D4": 176.7, "ωB97M(2)": 161.9, "CCSD(T)": 150.4}], "agreement": {"margin": 4.0, "all methods": {"on_each_member's_sign": {"agree": 3, "disagree": 0}, "on_each_pair's_order": {"agree": 2, "disagree": 0, "too_close_to_tell": 1}}, "PBE0-D3(BJ) against ωB97M-V": {"on_each_member's_sign": {"agree": 3, "disagree": 0}, "on_each_pair's_order": {"agree": 2, "disagree": 0, "too_close_to_tell": 1}, "mean_difference": 19.4, "mean_absolute_difference_as_percent_of_the_mean_size": 14.3, "mean_absolute_difference_in_changes_between_members_as_percent_of_their_mean_size": 13.8}, "r²SCAN-D4 against ωB97M-V": {"on_each_member's_sign": {"agree": 3, "disagree": 0}, "on_each_pair's_order": {"agree": 2, "disagree": 0, "too_close_to_tell": 1}, "mean_difference": 24.8, "mean_absolute_difference_as_percent_of_the_mean_size": 18.3, "mean_absolute_difference_in_changes_between_members_as_percent_of_their_mean_size": 24.1}, "ωB97M(2) against ωB97M-V": {"on_each_member's_sign": {"agree": 3, "disagree": 0}, "on_each_pair's_order": {"agree": 2, "disagree": 0, "too_close_to_tell": 1}, "mean_difference": 11.9, "mean_absolute_difference_as_percent_of_the_mean_size": 8.8, "mean_absolute_difference_in_changes_between_members_as_percent_of_their_mean_size": 19.5}, "CCSD(T) against ωB97M-V": {"on_each_member's_sign": {"agree": 3, "disagree": 0}, "on_each_pair's_order": {"agree": 2, "disagree": 0, "too_close_to_tell": 1}, "mean_difference": 2.63, "mean_absolute_difference_as_percent_of_the_mean_size": 2.2, "mean_absolute_difference_in_changes_between_members_as_percent_of_their_mean_size": 27.6}}}, {"quantity": "the length of the bond that breaks, in Å", "methods_and_checks": ["Relaxed in PBE0-D3(BJ), in the DFT code. On 33 measured gas-phase bond lengths, PBE0-D3(BJ) is off by a mean of 0.009 Å (0.5%), and passes the marks that were set beforehand."], "members": [{"member": "Cr(CO)5(OH2)", "PBE0-D3(BJ)": 1.894}, {"member": "Mo(CO)5(OH2)", "PBE0-D3(BJ)": 2.048}, {"member": "W(CO)5(OH2)", "PBE0-D3(BJ)": 2.042}]}]}